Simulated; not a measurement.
{"formula": "Sr(NO3)2", "space_group": "Pa-3", "property": "lattice thermal conductivity", "of": {"temperature_K": 300}, "method": {"name": "the phonons' Boltzmann equation with three-phonon, four-phonon and isotope scattering, and wave-like tunnelling between branches, on forces from r²SCAN", "program": "The DFT code, phono3py 4.13 and FourPhonon 1.3, with our own scripts for the force constants", "known_error": "In our tests near 300 K, some in PBEsol, crystals that were too anharmonic for this method or had imaginary modes came out at 0.3 to 4 times the measured value."}, "notes": ["Wavevectors q are in the reciprocal axes of the conventional cell.", "The remaining notes are on the crystal's structure and ground state.", "The gap in r²SCAN is typically 20 to 30% too narrow, by our tests."], "caution": "Some of these results are doubtful; see the notes after them.", "values": {"conductivity_W_per_m_K": null}, "structure": {"cell": {"a": 7.767}, "sites": [["Sr", "4a", 0, 0, 0], ["N", "8c", 0.3412, 0.3412, 0.3412], ["O", "24d", 0.0273, 0.7296, 0.7806]], "relaxed_in": "r²SCAN", "starting_structure": "a measured one from the Crystallography Open Database"}, "ground_state": {"method": "r²SCAN", "program": "dft", "energy_above_hull_meV_per_atom": 0, "magnetic_order": "none"}, "notes_on_the_results": {"notes": ["The conductivity isn't settled, since the calculation gives its phonons a mean width of 11.8% of their frequencies, which is too wide for the method, whose limit is 8%. That width may be the method's error, since the crystal has stiff bonds, with phonons up to 1476 cm⁻¹, and where such bonds swing, as in a molecular ion, this method can overstate four-phonon scattering. Without four-phonon scattering, whose calculated rates are unsure once they are so high, the mean width would be 4.0%. The fitted force constants give no imaginary phonon.", "The solution itself came to 0.86 W/(m K), as a mean over directions. That and the figures below may be far off, and count as no values. In our tests, crystals that were too anharmonic mostly came out at 0.4 to 0.9 times their measured conductivities, but CuI at 4 times. The force constants were fitted to the forces in 40 randomly displaced supercells, with Born charges found by perturbation theory with r²SCAN.", "The heat capacity is 2.01 MJ/(m³ K). In displacements as large as classical thermal motion's, the cubic forces are 13% of the harmonic ones. The strongest bonds set that figure, which says little of a loosely held atom. Over all the modes, most of which carry little heat, the phonons' widths are on average 11.8% of their frequencies, and would be 4.0% without four-phonon scattering. Four-phonon collisions make 35% of the scattering of those that carry the heat.", "Half of the heat is carried by phonons below 42 cm⁻¹, and nine tenths below 110, in a spectrum that reaches 1476 and whose widest gap runs from 221 to 738. Half is carried by free paths of over 3.6 nm, in modes that hold 1.1% of the heat capacity. Half is carried by phonons that are faster than 2.2 km/s, and half by those that live longer than 1.6 ps. These medians follow whichever modes still carry the heat, so more scattering can raise them.", "By frequency, 46% of the heat is carried below 40 cm⁻¹, and from there, in steps of 20 cm⁻¹, the shares are 19, 16, 6, 4, 3 and 3%, with 3% above 160. By branch, counted from the lowest at each wavevector, the first 6 carry 18, 24, 20, 3, 3 and 6%, and the other 102 together 27%.", "These are the 8 modes with the largest shares of the heat on this mesh of 125 wavevectors, each with its number of equivalent wavevectors, its frequency, speed and lifetime, and their joint share: branch 3 at q = (1/5, 0, 0), ×6, 34 cm⁻¹, 3.9 km/s, 4.4 ps, 12.3%; branch 2 at q = (1/5, 0, 0), ×6, 22 cm⁻¹, 2.5 km/s, 7.1 ps, 8.3%; branch 2 at q = (1/5, 1/5, 0), ×12, 30 cm⁻¹, 2.4 km/s, 3.5 ps, 6.2%; branch 3 at q = (1/5, 1/5, 0), ×12, 50 cm⁻¹, 3.2 km/s, 1.9 ps, 6.0%; branch 1 at q = (1/5, 0, 0), ×6, 21 cm⁻¹, 2.3 km/s, 5.4 ps, 5.6%; branch 1 at q = (1/5, 1/5, 0), ×12, 20 cm⁻¹, 1.6 km/s, 4.5 ps, 3.7%; branch 2 at q = (2/5, 1/5, 1/5), ×24, 40 cm⁻¹, 2.1 km/s, 1.4 ps, 3.2%; branch 6 at q = (1/5, 1/5, 1/5), ×8, 66 cm⁻¹, 3.1 km/s, 1.5 ps, 2.7%. The modes nearest Γ also stand for the longer waves that the mesh misses, so their shares, and those of the lowest frequencies, depend on the mesh. The four-phonon rates are sampled at random, so the lifetime and share of a mode that is scattered mostly that way can be far off.", "It would be 34% higher without four-phonon scattering, the same with one isotope of each element, and the same by relaxation times. Tunnelling between modes gives 52% of it, or 0.44 W/(m K), which is left out of the shares of the heat above. Our own correction for the longest sound waves, which phono3py's mesh samples poorly, gives 9% of the conductivity. In grains of 100 nm, whose walls scatter every phonon, it is 0.83 W/(m K), or 97% as much. Of the heat in those grains, tunnelling aside, half is carried below 45 cm⁻¹ and nine tenths below 114, and the lowest three branches carry 59%. Tunnelling isn't calculated again for the mean values without four-phonon scattering, with one isotope of each element and in grains, but is held at 0.44 W/(m K).", "By the fitted force constants, the lowest optical mode at Γ is 63 cm⁻¹, with 49% of its kinetic energy on O and 41% on Sr; and the lowest mode of the waves that double the cell, at R, is 35 cm⁻¹, with 51% of its kinetic energy on O, 37% on Sr and 12% on N. Under 40 cm⁻¹ the fit can be off by tens of cm⁻¹, and can hide a weak instability.", "At 300 K its phonons are strongly damped. Heat then also shifts their frequencies, which is left out, and can change the value by a third or more. The widths and the four-phonon share may be too high, and the conductivity too low, since the crystal has stiff bonds, with phonons up to 1476 cm⁻¹, and where such bonds swing, as in a molecular ion, this method can overstate four-phonon scattering.", "A separate calculation of its harmonic spectrum, by frozen waves, found no imaginary mode at its own wavevectors."]}, "run_times": {"this_property": ["Drawing of randomly displaced supercells: 2 s on 4 vCPUs (Intel Xeon).", "r²SCAN single point, 44 runs: from 11 s (108 atoms, 4 k-points) to 42 s (180 atoms, 4 k-points) on 16 vCPUs (AMD EPYC), summing to 15 min.", "r²SCAN DFPT permittivity and Born charges with their ground state (36 atoms, 3×3×3 k-mesh, further k-points of its own for the field's response): 16 s on 16 vCPUs (AMD EPYC).", "phono3py and FourPhonon, phonon Boltzmann transport with three-phonon scattering and randomly sampled four-phonon processes, after a fit of force constants to given forces (36 atoms, 125 three-phonon q-points): 2.5 min on 16 vCPUs (AMD EPYC).", "Together these used 4.8 vCPU-hours."]}}